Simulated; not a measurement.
{"formula": "V3CrRu4", "space_group": "Pmmm", "property": "optical response and colour of a metal", "method": {"name": "r²SCAN", "program": "dft", "known_error": "In our tests on 21 metals, its reflectance near 633 nm missed the measured one by 4 percentage points in the median, but by 19 to 28 in copper, TiN and AuAl₂, and in an earlier test by 38 in VN."}, "notes": ["The spectrum is that of independent particles, without local fields or spin–orbit coupling. The free electrons' damping isn't calculated, but taken as 0.1 eV. The transitions between bands are smeared by 0.1 eV, and their lifetimes, which would smooth peaks and dips, are left out.", "A reflectance is a flat surface's at normal incidence, and the colour is that of its mirror reflection in daylight. They and ε are means over polarisations. The film is free-standing and has that mean ε, and the sunlight is AM1.5G. The sphere is far smaller than the wavelength, and a value for a range is a mean over photon energy. The dip is the lowest clear local minimum from 390 to 750 nm, and its place is only rough.", "These are the figures of the magnetic order that is given, and can change much with that order. The plasma energy and colour can be far off if the moments are false.", "The lowest plasmon is taken as the first energy at which ε₁ rises through zero with an ε₂ under 2, or under 5 if that zero is sharp. The strongest peak of energy loss can lie far higher. Over 8 eV ε₁ often grazes zero, so the plasmon can be many eV wide, and another zero could have counted. Its energy hasn't been tested against measurement.", "The remaining notes are on the crystal's structure and ground state.", "r²SCAN puts the magnetic metals Cr, Fe and Co too low in energy beside many of their compounds, so one that has been made can seem unstable, most of all where that element is among its competing phases.", "r²SCAN can give a metal moments that are too large, or that the real one lacks, and can choose the wrong order."], "values": {"unscreened_plasma_energy_of_free_electrons_eV": 4.55, "least_unscreened_plasma_energy_over_polarisations_eV": 4.31, "polarisation_of_plasmon_and_onset": "none, as they are those of the mean ε", "lowest_plasmon_eV": 10.73, "interband_onset_eV": null, "reflectance_percent": {"450 nm": 63, "550 nm": 61, "633 nm": 60, "650 nm": 60}, "permittivity_at_633_nm": {"ε1": 8.2, "ε2": 37}, "dip_in_reflectance": {"wavelength_nm": 730, "reflectance_percent": 59}, "interband_ε2": {"0.5 eV": 87, "0.75 eV": 59, "1 eV": 42, "1.25 eV": 38, "1.5 eV": 35, "2 eV": 36, "3 eV": 33, "5 eV": 12}, "colour_CIELAB": {"L*": 82, "a*": 0, "b*": -2, "C*": 2}, "sunlight_absorbed_by_an_opaque_piece_percent": 36, "daylight_through_a_10_nm_film_percent": 11, "width_of_hyperbolic_range_eV": 0.0, "absorption_of_a_small_sphere_in_water_um2_per_um3": {"400 to 700 nm": 7.1, "700 to 1350 nm": 3.6}, "mean_interband_ε2_from_800_to_2500_nm": 48}, "structure": {"cell": {"a": 3.01, "b": 4.243, "c": 8.417}, "sites": [["V", "1a", 0, 0, 0], ["V", "2r", 0, 0.5, 0.2573], ["Cr", "1c", 0, 0, 0.5], ["Ru", "1f", 0.5, 0.5, 0], ["Ru", "1h", 0.5, 0.5, 0.5], ["Ru", "2s", 0.5, 0, 0.2421]], "relaxed_in": "r²SCAN", "starting_structure": "a calculated one from the Alexandria database"}, "ground_state": {"method": "r²SCAN", "program": "dft", "energy_above_hull_meV_per_atom": 43, "magnetic_order": "ferromagnetic"}, "notes_on_the_results": {"notes": ["The free electrons' plasma energy is 4.55 eV (4.8 along a, 4.6 along b and 4.3 along c). The mean ε₁ first rises through zero at 1.13 eV, but with an ε₂ of 41 that is too damped to count as a plasmon. The lowest zero that is sharp, or has little loss, is the plasmon at 10.73 eV.", "The mean ε₂ of the transitions between bands is already over 1 at 0.3 eV, the lowest energy that is looked at, so no onset is given. A clear window, in which it stays under 1 just above the plasmon, is looked for only where the plasmon lies under 5 eV.", "The absorption of a small sphere of it in water has no strong, clear peak between 0.5 and 5 eV, but rises to 36 μm² per μm³ by 5 eV. The sphere's plasmon needs ε₁ near −3.5 and a small ε₂.", "From 2.59 eV to 2.74 eV, ε₁ is negative for one polarisation and positive for another, and that is the widest of several such stretches. But to count as hyperbolic it has to be larger in size than ε₂ in both, and no such range is 0.05 eV wide. Within that stretch it comes nearest at 2.68 eV, where ε is 0.37 + 36i along a, −1.4 + 36i along b and 1.5 + 36i along c."]}, "run_times": {"this_property": ["r²SCAN single point with independent-particle optics (8 atoms, 768 k-points, 142 bands, k·p interpolation between the k-points, spin-polarised): 1.7 min on 16 vCPUs (AMD EPYC)."]}}